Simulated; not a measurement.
{"formula": "Cu2IrO5", "space_group": "C2/c", "property": "band gap", "method": {"name": "HSE06, without phonons or spin–orbit coupling", "program": "dft", "known_error": "In our tests on nine magnetic oxides of copper, HSE06's gap was always wider than the measured one, by 1.4 eV on average."}, "notes": ["Whether the gap is direct is judged in the zone of the magnetic cell, which is twice as large as the crystal's primitive cell and folds its bands.", "HSE06 with spin–orbit coupling isn't set up here for magnets.", "Spin–orbit coupling, which is left out, may change this gap.", "An atomic sphere holds only a third to three quarters of a 4d or 5d ion's spin.", "The remaining notes are on the crystal's structure and ground state.", "r²SCAN binds monovalent Cu in oxides too weakly against divalent Cu and the metal, by about 0.1 eV for each Cu atom in our test against measurement. So it makes Cu₂O unstable against CuO and Cu, though the real one is stable.", "Without a U, r²SCAN can turn an insulating oxide or halide with moments into a metal.", "r²SCAN can give a metal moments that are too large, or that the real one lacks, and can choose the wrong order."], "caution": "Some of these results are doubtful; see the notes after them.", "values": {"band_gap_eV": 0.46, "gap_type": "indirect", "least_direct_gap_eV": 0.68, "band_gap_with_spin_orbit_eV": null, "sizes_of_the_largest_moments_within_atomic_spheres_μB": {"Cu": 0.93, "O": 0.25, "Ir": 0.17}}, "structure": {"cell": {"a": 9.669, "b": 5.281, "c": 6.977, "beta": 111.84}, "sites": [["Cu", "8f", 0.1281, 0.4767, 0.2183], ["Ir", "4a", 0, 0, 0], ["O", "4e", 0, 0.8306, 0.25], ["O", "8f", 0.0781, 0.3366, 0.4507], ["O", "8f", 0.1899, 0.1389, 0.1454]], "relaxed_in": "r²SCAN", "starting_structure": "a calculated one from the Alexandria database"}, "ground_state": {"method": "r²SCAN", "program": "dft", "energy_above_hull_meV_per_atom": 70, "band_gap_eV": 0.0, "band_gap_with_spin_orbit_eV": 0.0, "magnetic_order": "antiferromagnetic"}, "notes_on_the_results": {"notes": ["HSE06 can hold up moments and open a false gap in a compound of a 4d or 5d metal that is really a metal, as many ruthenates and molybdates are.", "The remaining notes are on the crystal's structure and ground state.", "In its magnetic order, a distortion strains the crystal by up to 1.0% and shifts atoms by up to 0.05 Å, which is averaged out in the structure that is given."]}, "run_times": {"this_property": ["HSE06 single point with band energies, 2 runs (32 atoms, 60 k-points, spin-polarised): 2.4 min (bands at 7 k-points) and 3.0 min (bands at 11 k-points) on 32 vCPUs (AMD EPYC).", "PBEsol+U single point, 2 runs (32 atoms, 8 k-points, spin-polarised): 16 s each on 4 vCPUs (AMD EPYC).", "PBEsol+U search for the lowest filling of the orbitals (32 atoms, 8 k-points, spin-polarised, light settings): 67 s on 4 vCPUs (AMD EPYC).", "HSE06 single point with band energies (32 atoms, 60 k-points, bands at 11 k-points, spin-polarised): 30 min on 32 vCPUs (AMD EPYC).", "Together these used 19 vCPU-hours."]}}